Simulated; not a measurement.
{"formula": "SrIr3Zn2", "space_group": "P6/mmm", "property": "Bader charges", "method": {"name": "r²SCAN, with Bader's analysis of the density", "program": "our DFT code", "known_error": "In our tests on over 100 crystals, our DFT code's and VASP's mean charges of an element differed by 0.01 e in the median, and by about 0.3 e at most, in perchlorates, where our DFT code's match a calculation with all the electrons."}, "notes": ["A Bader charge is not an oxidation state: in a salt it's usually smaller, and in an alloy it also counts how the atoms share the space.", "Our own script averages the atoms' charges, and gives any maximum of the density on a bond between two like atoms of a non-metal or metalloid to those atoms.", "Electrons between the atoms, as in an electride, count as an atom's unless the density has a maximum there.", "The values leave out spin–orbit coupling."], "caution": "The crystal's structure or ground state is in some doubt; see the notes after the results.", "values": {"mean_charges_e": {"Sr": 1.43, "Ir": -0.73, "Zn": 0.38}, "mean_basin_volumes_Å3": {"Sr": 16.9, "Ir": 21.3, "Zn": 12.0}}, "structure": {"cell": {"a": 5.449, "c": 4.073}, "sites": [["Sr", "1a", 0, 0, 0], ["Ir", "3g", 0.5, 0, 0.5], ["Zn", "2c", "1/3", "2/3", 0]], "relaxed_in": "r²SCAN", "starting_structure": "a calculated one from the Alexandria database"}, "ground_state": {"method": "r²SCAN", "program": "our DFT code", "energy_above_hull_meV_per_atom": 31, "magnetic_order": "ferromagnetic"}, "notes_on_the_results": {"notes": ["The remaining notes are on the crystal's structure and ground state.", "DFT often gives a metal weak moments that the real one lacks, so this one's may not be real.", "The moments vanish in a run with spin–orbit coupling, so the magnetic order that is given may exist only without it."]}, "run_times": {"this_property": ["Our DFT code, r²SCAN single point with Bader charges (6 atoms, 972 k-points, spin-polarised): 47 s on 4 vCPUs (AMD EPYC)."]}}